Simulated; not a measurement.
{"formula": "Y3ScMg2", "space_group": "P4/mmm", "property": "magnetic ground state among collinear orders", "method": {"name": "r²SCAN", "program": "dft", "known_error": "On metals with no moment on V to Ni or in an f shell in our tests, it told rightly whether a magnet has a net moment or is an antiferromagnet in 4 of 7, gave moments to 7 of 18 that have no magnetic order, and made weak magnets' moments several times too large. Its competing phases and elements may have used any of our builds. Put on one zero, their energies agreed within 0.13 meV per atom in nine of ten, but about one magnetic run in fifty ended in another state."}, "notes": ["The moments are spins alone, and a site's is that within a sphere whose radius is about 0.4 of its atom's shortest bond.", "A label such as Y1 counts that element's sites, in the structure's order.", "r²SCAN can give a metal moments that are too large, or that the real one lacks, and can choose the wrong order."], "caution": "Some of these results are doubtful; see the notes after them.", "values": {"magnetic_order": "antiferromagnetic", "kind_of_order_is_decided_in_this_method": true, "net_moment_μB_per_formula_unit": 0.0, "site_moments_μB": {"Y1": [0.22, -0.22], "Y2": [0.32, -0.32]}, "list_of_orders": [{"order": "the ground state's order (spins opposed in all of the Y2–Y2 pairs at 4.23 Å)", "energy_meV_per_magnetic_atom": -13.9}, {"order": "parallel spins (0.2 μB on only 2/3 of the Y and 0.5 μB on Sc)", "energy_meV_per_magnetic_atom": -4.3}, {"order": "parallel spins (0.2 μB on Y and 0.5 μB on Sc)", "energy_meV_per_magnetic_atom": 0}]}, "structure": {"cell": {"a": 3.75, "c": 12.074}, "sites": [["Y", "1a", 0, 0, 0], ["Y", "2g", 0, 0, 0.3279], ["Sc", "1d", 0.5, 0.5, 0.5], ["Mg", "2h", 0.5, 0.5, 0.1635]], "relaxed_in": "r²SCAN", "starting_structure": "a calculated one from the Alexandria database"}, "ground_state": {"method": "r²SCAN", "program": "dft", "energy_above_hull_meV_per_atom": 29}, "notes_on_the_results": {"notes": ["By their coarse meshes of k-points, the list's energies can be several meV off.", "Spins are parallel out to 3.96 Å, and opposed in all of the Y2–Y2 pairs at 4.16 Å and in none of the Y1–Y1 pairs at 5.30 Å. The spins form (001) layers 4.0 to 4.2 Å apart, three up and three down.", "This is the lowest state found from eight collinear starts. The list's distances and energies, per Y, are from rougher runs with fewer k-points, on the structure relaxed from parallel spins. With the two compared states relaxed and with the full k-points, this state lies 14.9 meV per Y below the state that is the list's zero. The list leaves out further states, from +9.9 up."]}}